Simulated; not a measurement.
{"formula": "KLaSiTe4", "space_group": "P2_1", "property": "relaxed structure and formation energy", "method": {"name": "r²SCAN+rVV10", "program": "dft"}, "notes": ["A learned potential took the relaxation's first steps, and DFT finished it. No distortion of lower symmetry was looked for, except any that an order of spins or orbitals brings, so the crystal may be unstable against one.", "The values with spin–orbit coupling rest on a further run, with no atom moved. All the others leave it out.", "The hull is built from a list of measured and predicted phases of these elements, in the same method. Most of those were relaxed by a learned potential and then loosely by DFT, which in a few left the potential's cell as it was.", "A label such as Te1 counts that element's sites, in the structure's order.", "Our list of phases has no other structure of this formula, so none was compared.", "The gap in r²SCAN+rVV10 is typically 20 to 30% too narrow, by our tests.", "With spin–orbit coupling a gap in r²SCAN+rVV10 is usually too narrow, so it needn't be nearer the real one than the gap without."], "structure": {"cell": {"a": 7.313, "b": 7.621, "c": 9.412, "beta": 107.9}, "sites": [["K", "2a", 0.2486, 0, 0.0608], ["La", "2a", 0.2305, -0.0014, 0.5545], ["Si", "2a", 0.217, 0.4621, 0.3151], ["Te", "2a", 0.0161, 0.7363, 0.275], ["Te", "2a", 0.0346, 0.7242, 0.741], ["Te", "2a", 0.4129, 0.456, 0.1413], ["Te", "2a", 0.4169, 0.4105, 0.5812]], "relaxed_in": "r²SCAN+rVV10", "before_relaxation": {"source": "a guess, made by putting other elements into another crystal's structure, and relaxing or resizing it with learned potentials", "space_group": "P2_1", "cell": {"a": 7.349, "b": 7.61, "c": 9.708, "beta": 108.33}, "sites": [["K", "2a", 0.2366, 0, 0.0591], ["La", "2a", 0.2339, 0.0062, 0.5545], ["Si", "2a", 0.2135, 0.4749, 0.3188], ["Te", "2a", 0.009, 0.7464, 0.2811], ["Te", "2a", 0.0329, 0.7333, 0.7334], ["Te", "2a", 0.4062, 0.473, 0.1488], ["Te", "2a", 0.4155, 0.4292, 0.5782]]}}, "values": {"formation_energy_eV_per_atom": -1.054, "energy_above_hull_meV_per_atom": 0, "cohesive_energy_eV_per_atom": 3.91, "band_gap_eV": 1.59, "gap_is_direct": false, "least_direct_gap_eV": 1.6, "density_g_per_cm3": 4.77, "volume_Å3_per_atom": 35.66, "magnetic_order": "none", "formation_energy_with_spin_orbit_eV_per_atom": -1.047, "band_gap_with_spin_orbit_eV": 1.39, "least_direct_gap_with_spin_orbit_eV": 1.41, "dimensions_of_bonding": 3, "is_polar": true, "nearest_neighbours_Å": {"Si–Te": 2.48, "La–Te": 3.24, "K–Te": 3.57}, "neighbours": {"K": "7 Te at 3.57 to 3.68 Å [1 more Te at 4.32 Å]", "La": "7 Te at 3.24 to 3.40 Å", "Si": "4 Te (1 at 2.48, 1 at 2.51 and 2 at 2.52 Å) [SiTe₄ tetrahedron, angles 102 to 114°]", "Te1 and Te2": "1 Si at 2.52 Å, 2 La at 3.29 to 3.34 Å and 2 K at 3.61 to 3.64 Å", "Te3": "1 Si at 2.48 Å, 1 La at 3.24 Å and 2 K at 3.57 and 3.68 Å", "Te4": "1 Si at 2.51 Å, 2 La at 3.28 and 3.40 Å and 1 K at 3.57 Å"}, "shortest_distances_of_other_pairs_Å": {"La–Si": 3.84}, "lowest_mixture_of_other_formulas": [{"formula": "LaTe2", "space_group": "P4bm", "share_of_atoms": 0.429, "formation_energy_eV_per_atom": -1.642, "structure_is_from": "the Materials Project"}, {"formula": "K2Si2Te5", "space_group": "C2/c", "share_of_atoms": 0.429, "formation_energy_eV_per_atom": -0.562, "structure_is_by_analogy": true}, {"formula": "K3SiTe3", "space_group": "C2/m", "share_of_atoms": 0.111, "formation_energy_eV_per_atom": -0.974, "structure_is_from": "the Materials Project"}, {"formula": "Si", "share_of_atoms": 0.032}], "energy_above_that_mixture_meV_per_atom": -1}, "notes_on_the_results": {"notes": ["Through its 7 Te, La shares edges with 2 La and 3 Si, and corners with 2 La and 1 Si. Through its 4 Te, Si shares edges with 3 La, and a corner with 1 La. That count leaves out K.", "The formation energy is relative to bcc K, double hcp La, diamond Si and trigonal Te.", "No moments survive from a start with parallel spins.", "The band gap is indirect, from Γ to the zone-boundary point k = (0.5, 0, 0). The least direct gap lies at Γ. Here k is in the reciprocal axes of the conventional cell."], "on_the_method": {"known_error": "On compounds with a large volume per atom in our tests, it missed measured formation enthalpies by 0.06 eV per atom and volumes by 1.7% on average. Its competing phases and elements may have used any of our builds. Put on one zero, their energies agreed within 0.13 meV per atom in nine of ten, but about one magnetic run in fifty ended in another state."}}, "run_times": {"relaxation_and_ground_state": ["The learned potential PET-MAD, first guess at the structure, which DFT may not use (14 atoms): 15 s on 4 vCPUs (AMD EPYC).", "r²SCAN+rVV10 single point (14 atoms, 3×3×3 k-mesh, spin-polarised): 21 s on 16 vCPUs (Intel Xeon).", "r²SCAN+rVV10 single point (14 atoms, 18 k-points): 9 s on 4 vCPUs (AMD EPYC).", "r²SCAN+rVV10 relaxation, 2 runs (14 atoms): 27 s (3×3×3 k-mesh, 8 steps) and 35 s (72 k-points, 4 steps) on 16 vCPUs (Intel Xeon).", "r²SCAN+rVV10 single point with band energies, 2 runs (14 atoms, 24 k-points): 16 s (bands at 26 k-points) and 32 s (bands at 75 k-points) on 16 vCPUs (Intel Xeon).", "r²SCAN+rVV10 single point with band energies (14 atoms, 24 k-points, bands at 10 k-points): 14 s on 4 vCPUs (AMD EPYC).", "r²SCAN+rVV10+SOC single point with band energies, 2 runs (14 atoms, 18 k-points): 30 s (bands at 11 k-points) and 31 s (with a search for the band edges over many further k-points) on 16 vCPUs (Intel Xeon).", "Together these used 54 vCPU-minutes."]}}